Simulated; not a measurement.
{"material": "amorphous Hf₉₄Ti₆ oxide", "nominal_atomic_percent": {"Hf": 31.33, "O": 66.67, "Ti": 2.0}, "how_its_cells_were_made": "The learned potential PET-MAD-S 1.6 cooled 6 melts of about 99 atoms (starting temperature 4300 to 4500 K) at 95 to 280 K/ps, with its pressure corrected to DFT's, to 45% of their starting temperature, and then to 300 K in a few ps. VASP, in r²SCAN+rVV10 without spin, then relaxed each glass's atoms and volume at 0 K. Springs kept the hot anions from pairing. So fast a quench leaves more disorder than a real glass has, and the composition may really crystallise or unmix.", "cell": "Number 6 of 6. One cell's values scatter about the glass's.", "atoms_in_the_cell": {"Hf": 31, "O": 66, "Ti": 2}, "structure": {"method": "A learned potential's quench, last relaxed in r²SCAN+rVV10 by our DFT code.", "cubic_cell_side_angstrom": 10.687, "positions_angstrom": {"Hf": [[9.17, 0.35, 4.57], [0.63, 4.66, 5.86], [7.13, 3.17, 8.96], [9.36, 1.14, 10.48], [8.84, 5.75, 3.67], [5.69, 5.86, 10.09], [6.81, 0.3, 6.86], [2.51, 2.23, 4.98], [3.28, 9.56, 5.14], [3.77, 1.83, 1.98], [4.09, 4.89, 2.24], [5.89, 7.39, 3.13], [7.19, 2.53, 1.91], [1.2, 10.36, 2.32], [0.98, 7.12, 2.58], [5.83, 7.46, 7.26], [2.01, 4.94, 10.48], [9.43, 5.14, 0.53], [0.57, 7.95, 9.98], [0.36, 2.97, 8.52], [3.25, 10.56, 10.03], [0.33, 2.9, 2.41], [8.64, 8.96, 1.63], [1.14, 10.44, 7.56], [6.46, 10.65, 0.05], [4.0, 2.54, 8.47], [10.43, 8.08, 6.06], [8.36, 8.64, 9.01], [2.71, 6.96, 7.35], [4.69, 4.51, 5.45], [5.89, 10.58, 3.77]], "O": [[9.12, 2.95, 1.19], [10.34, 8.78, 8.14], [1.85, 6.52, 9.14], [10.48, 6.95, 4.29], [4.02, 1.73, 10.44], [5.72, 6.38, 1.43], [5.84, 5.84, 6.31], [7.1, 6.86, 8.82], [9.72, 9.29, 10.57], [0.2, 0.94, 8.93], [7.52, 4.76, 10.44], [3.97, 0.76, 3.83], [3.83, 3.4, 3.78], [1.26, 3.75, 4.2], [6.86, 9.14, 2.56], [9.83, 2.08, 3.83], [8.2, 0.31, 1.28], [8.98, 6.91, 1.81], [4.89, 5.78, 3.87], [7.96, 0.03, 9.17], [9.51, 6.65, 9.6], [7.71, 4.46, 7.57], [9.32, 4.51, 5.23], [5.28, 4.11, 9.08], [5.17, 10.65, 5.84], [7.5, 10.06, 5.03], [2.32, 3.63, 8.96], [4.97, 9.77, 9.77], [7.04, 1.96, 10.6], [1.05, 2.8, 6.59], [2.83, 0.84, 8.28], [9.91, 9.78, 3.07], [10.31, 4.65, 7.74], [0.77, 6.53, 6.68], [7.27, 8.73, 0.05], [0.2, 3.96, 10.39], [5.94, 1.73, 8.07], [7.71, 4.12, 3.17], [0.25, 1.1, 1.13], [2.14, 0.42, 5.82], [2.88, 5.33, 6.2], [4.14, 8.15, 6.39], [2.58, 6.18, 2.65], [1.78, 8.71, 6.52], [7.02, 9.12, 7.5], [4.5, 6.83, 8.62], [0.66, 6.3, 0.65], [10.34, 4.89, 2.42], [3.87, 5.38, 0.23], [1.92, 9.27, 9.19], [1.77, 1.5, 3.12], [6.37, 3.35, 5.45], [1.85, 8.96, 3.72], [3.83, 2.86, 6.45], [5.62, 0.76, 1.82], [2.92, 10.68, 1.32], [7.31, 1.54, 3.69], [5.32, 3.32, 1.71], [7.45, 7.0, 4.2], [4.7, 8.85, 3.82], [8.77, 7.15, 6.77], [1.12, 8.64, 1.19], [10.31, 10.17, 5.97], [8.33, 1.6, 6.14], [2.4, 3.54, 1.46], [9.08, 2.64, 9.09]], "Ti": [[8.79, 5.77, 7.95], [7.98, 3.06, 4.92]]}}, "density": {"method": "The volume that VASP's r²SCAN+rVV10 gave after the learned potential's quench.", "known_error": "It was 4% from the measured density (root mean square) in 45 oxide glasses and dense films.", "g_per_cm3": 9.1}, "thermal_conductivity": {"method": "Calculated by the harmonic theory of Allen and Feldman, in r²SCAN+rVV10 without spin, by our plane-wave PAW DFT code. That relaxed the cell's atoms again at its volume, to 0.003 eV/Å, and found its force constants by perturbation theory, at 500 eV and Γ. They were interpolated to 4×4×4 wavevectors, with the long-ranged forces of the Born charges. A mode's diffusivity sums its couplings to the others by the heat flux, and we gave that sum's delta function a Gaussian's standard deviation of 1.1 meV, which is four spacings of the lower half of the modes. The modes have Bose–Einstein statistics, and the structure is frozen at every temperature. Anharmonicity, the long free paths of sound waves, any electrons' heat and a film's interfaces are left out.", "known_error": "It usually reads low, and it failed its check on films. For about 55 bulk oxide glasses at room temperature, it gave a median 0.8 of the measured value, and 0.65 to 1.1 for eight in ten. About a quarter of those were measured as diffusivities, which we multiplied by our own heat capacities. For 19 oxide and nitride films the median was 0.8 too, but that range was 0.5 to 1.6, and it predicted the changes between one laboratory's films no better than assuming none. In–Zn and In–Ga–Zn oxides read 0.45 to 0.75, and no oxide of Hf or Zr could be checked. Other temperatures are nearly unchecked, and the cold values can be much lower still, as Si₃N₄'s was at 100 K.", "at_300_k_w_per_m_k": 0.856, "along_x_y_and_z_at_300_k_w_per_m_k": [0.899, 0.876, 0.793], "by_temperature_w_per_m_k": {"100 K": 0.422, "150 K": 0.582, "200 K": 0.703, "250 K": 0.792, "300 K": 0.856, "400 K": 0.937, "500 K": 0.982, "600 K": 1.01}}, "dielectric_response": {"method": "Perturbation theory in r²SCAN+rVV10 by our DFT code, on a shifted 2×2×2 mesh, with the ions' part from the harmonic modes at Γ. One soft mode can dominate that part in a cell.", "known_error": "These weren't themselves checked against measurements. In 356 oxide cells both constants were a median 2% above those of a method in VASP, whose static constant erred by about 25% against measured oxides. That one was 1.6 to 1.8 times too high for five of nine films with much La or Zr, and only 0.4 to 0.6 of the four highest measured constants, those of Nb₂O₅, SrTa₂O₆, LaLuO₃ and a bismuth borate.", "electronic_dielectric_constant": 4.41, "static_dielectric_constant": 20.0, "mean_born_charges_e": {"Hf": 5.05, "O": -2.51, "Ti": 4.56}}, "notes_on_the_results": {"remarks": ["2 of the 6 melts showed Bragg peaks at first, and ended amorphous only when cooled again, faster."]}, "run_times": ["r²SCAN+rVV10 relaxation, perturbation theory with a field and Allen–Feldman sums in our DFT code (99 atoms): 878 s on 16 vCPUs (AMD EPYC)."]}